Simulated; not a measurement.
{"formula": "MgTe", "space_group": "F-43m", "property": "lattice thermal conductivity", "of": {"temperature_K": 300}, "method": {"name": "the phonons' Boltzmann equation with three-phonon, four-phonon and isotope scattering, and wave-like tunnelling between branches, on forces from r²SCAN+rVV10", "program": "The DFT code, phono3py 4.13 and FourPhonon 1.3, with our own scripts for the force constants", "known_error": "In our test of r²SCAN near 300 K on 44 crystals that are bonded in three dimensions, it lay typically 13% above single crystals' measured values and 50% above polycrystals', and one in ten was off by a factor of 2."}, "notes": ["The conductivity is a mean over directions, for the perfect lattice as it is at 0 K, whether or not that survives to this temperature.", "The force constants were fitted to the forces in 76 randomly displaced supercells, with Born charges found by perturbation theory with r²SCAN.", "The strongest bonds set the cubic forces' share, which says little of a loosely held atom.", "The carriers' medians are weighted by the heat that each mode carries, and that of the free path needn't be the product of the other two. These medians follow whichever modes still carry the heat, so more scattering can raise them.", "Branches are counted from the lowest at each wavevector.", "The phonons' mesh has 9,261 wavevectors, and a listed mode's share of the heat is that of all its equivalent wavevectors together. The modes nearest Γ also stand for the longer waves that the mesh misses, so their shares, and those of the lowest frequencies, depend on the mesh. The four-phonon rates are sampled at random, so the lifetime and share of a mode that is scattered mostly that way can be far off.", "Tunnelling between branches is in the conductivity, and is left out of the shares of the heat and of the medians. Tunnelling isn't calculated again for any figure in grains, with one isotope or without four-phonon scattering.", "The grains' walls are taken to scatter every phonon.", "Wavevectors q are in the reciprocal axes of the conventional cell.", "The values leave out spin–orbit coupling.", "The remaining notes are on the crystal's structure and ground state.", "The gap in r²SCAN+rVV10 is typically 20 to 30% too narrow, by our tests.", "With spin–orbit coupling a gap in r²SCAN+rVV10 is usually too narrow, so it needn't be nearer the real one than the gap without."], "structure": {"cell": {"a": 6.441}, "sites": [["Mg", "4a", 0, 0, 0], ["Te", "4c", 0.25, 0.25, 0.25]], "relaxed_in": "r²SCAN+rVV10", "starting_structure": "a calculated one from the Open Quantum Materials Database"}, "values": {"conductivity_W_per_m_K": 15, "isotopically_pure_conductivity_W_per_m_K": 16, "conductivity_in_100_nm_grains_W_per_m_K": 6.4, "lattice_thermal_diffusivity_mm2_per_s": 13, "isochoric_heat_capacity_MJ_per_m3_K": 1.16, "heat_carriers": {"median_free_path_nm": 120, "median_speed_km_per_s": 2.1, "median_lifetime_ps": 48, "percent_of_heat_capacity_that_carries_half_the_heat": 1.7}, "frequency_below_which_heat_is_carried_cm-1": {"50%": 35, "90%": 74}, "percent_of_heat_by_frequency_cm-1": {"0 to 20": 29, "20 to 30": 12, "30 to 40": 12, "40 to 50": 11, "50 to 60": 12, "60 to 70": 10, "70 to 80": 6, "80 to 90": 3, "over 90": 4}, "percent_of_heat_by_branch": {"1": 24, "2": 37, "3": 39, "4": 0, "5": 0, "6": 1}, "modes_that_carry_the_most_heat": [{"branch": 3, "at": "q = (1/21, 1/21, 1/21)", "equivalent_wavevectors": 8, "frequency_cm-1": 18, "speed_km_per_s": 4.2, "lifetime_ps": 870, "percent_of_heat": 9.9}, {"branch": 3, "at": "q = (2/21, 2/21, 0)", "equivalent_wavevectors": 12, "frequency_cm-1": 27, "speed_km_per_s": 3.8, "lifetime_ps": 320, "percent_of_heat": 3.4}, {"branch": 3, "at": "q = (2/21, 0, 0)", "equivalent_wavevectors": 6, "frequency_cm-1": 18, "speed_km_per_s": 3.6, "lifetime_ps": 550, "percent_of_heat": 3.2}, {"branch": 3, "at": "q = (1/7, 1/21, 1/21)", "equivalent_wavevectors": 24, "frequency_cm-1": 31, "speed_km_per_s": 3.8, "lifetime_ps": 140, "percent_of_heat": 2.8}, {"branch": 1, "at": "q = (2/21, 0, 0)", "equivalent_wavevectors": 6, "frequency_cm-1": 11, "speed_km_per_s": 2.1, "lifetime_ps": 1100, "percent_of_heat": 2.3}, {"branch": 2, "at": "q = (2/21, 0, 0)", "equivalent_wavevectors": 6, "frequency_cm-1": 11, "speed_km_per_s": 2.1, "lifetime_ps": 1100, "percent_of_heat": 2.3}, {"branch": 2, "at": "q = (1/7, 1/21, 1/21)", "equivalent_wavevectors": 24, "frequency_cm-1": 16, "speed_km_per_s": 2.0, "lifetime_ps": 410, "percent_of_heat": 2.2}, {"branch": 2, "at": "q = (2/21, 2/21, 0)", "equivalent_wavevectors": 12, "frequency_cm-1": 17, "speed_km_per_s": 2.3, "lifetime_ps": 460, "percent_of_heat": 1.9}], "heat_capacity_weighted_anharmonic_linewidth_percent_of_frequency": 0.83, "cubic_forces_at_classical_thermal_displacements_percent_of_harmonic": 23, "four_phonon_percent_of_heat_carrying_phonons_scattering": 19, "tunnelling_percent_of_conductivity": 1}, "ground_state": {"method": "r²SCAN+rVV10", "program": "dft", "energy_above_hull_meV_per_atom": 0, "magnetic_order": "none"}, "notes_on_the_results": {"notes": ["The conductivity would be 25% higher without four-phonon scattering, and 1% lower in the relaxation-time approximation.", "Our own correction for the longest sound waves, which phono3py's mesh samples poorly, gives 10% of the conductivity.", "A separate calculation of its harmonic spectrum, by frozen waves, found no imaginary mode at its own wavevectors."]}, "run_times": {"this_property": ["Drawing of randomly displaced supercells: 1 s on 4 vCPUs (AMD EPYC).", "r²SCAN+rVV10 single point, 32 runs: from 6 s (28 atoms, 2×2×2 k-mesh) to 34 s (30 atoms, 20 k-points) on 16 vCPUs (AMD EPYC), summing to 6.7 min.", "r²SCAN+rVV10 single point, 48 runs: from 9 s (20 atoms, 2×2×2 k-mesh) to 24 s (18 atoms, 16 k-points) on 4 vCPUs (AMD EPYC), summing to 13 min.", "r²SCAN DFPT permittivity and Born charges with their ground state (2 atoms, 5×5×5 k-mesh, 5×5×5 k-mesh for the density and further k-points of its own for the field's response): 4 s on 4 vCPUs (Intel Xeon 6975P-C).", "phono3py and FourPhonon, phonon Boltzmann transport with three-phonon scattering and randomly sampled four-phonon processes, after a fit of force constants to given forces (2 atoms, 9,261 three-phonon q-points): 1.9 min on 16 vCPUs (AMD EPYC).", "Together these used 3.1 vCPU-hours."]}}